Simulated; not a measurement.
{"formula": "YCuMg30O32", "space_group": "P4/mmm", "property": "band gap", "method": {"name": "HSE06, without phonons or spin–orbit coupling, but for the values that name the coupling", "program": "dft", "known_error": "In our tests on 80 compounds of Cu or Ag, HSE06 missed the measured gap by 0.35 eV on average, and was usually too narrow."}, "notes": ["Whether the gap is direct is left open, since the calculated cell is nearly 32 copies of a smaller one, whose bands it folds together.", "The remaining notes are on the crystal's structure and ground state.", "r²SCAN binds monovalent Cu in oxides too weakly against divalent Cu and the metal, by about 0.1 eV for each Cu atom in our test against measurement. So it makes Cu₂O unstable against CuO and Cu, though the real one is stable."], "structure": {"cell": {"a": 8.486, "c": 8.481}, "sites": [["Y", "1a", 0, 0, 0], ["Cu", "1c", 0.5, 0.5, 0], ["Mg", "1b", 0, 0, 0.5], ["Mg", "1d", 0.5, 0.5, 0.5], ["Mg", "2e", 0, 0.5, 0.5], ["Mg", "2f", 0, 0.5, 0], ["Mg", "4j", 0.2596, 0.2596, 0], ["Mg", "4k", 0.2519, 0.2519, 0.5], ["Mg", "8s", 0.2575, 0, 0.2557], ["Mg", "8t", 0.2536, 0.5, 0.2486], ["O", "2g", 0, 0, 0.2597], ["O", "2h", 0.5, 0.5, 0.2634], ["O", "4i", 0, 0.5, 0.2535], ["O", "4l", 0.2582, 0, 0], ["O", "4m", 0.2505, 0, 0.5], ["O", "4n", 0.2377, 0.5, 0], ["O", "4o", 0.2481, 0.5, 0.5], ["O", "8r", 0.2495, 0.2495, 0.2495]], "relaxed_in": "r²SCAN", "starting_structure": "a calculated one from the Materials Project"}, "values": {"band_gap_eV": 3.36, "gap_type": null, "least_direct_gap_eV": null, "band_gap_with_spin_orbit_eV": 3.34}, "ground_state": {"method": "r²SCAN", "program": "dft", "energy_above_hull_meV_per_atom": 50, "band_gap_eV": 1.78, "magnetic_order": "none"}, "notes_on_the_results": {"notes": ["The gap with spin–orbit coupling is HSE06's, less the 0.02 eV that the coupling takes from the gap in r²SCAN on this structure."]}, "run_times": {"this_property": ["HSE06 single point with band energies (64 atoms, 3×3×3 k-mesh, bands at 5 k-points): 56 s on 32 vCPUs (Intel Xeon).", "r²SCAN+SOC single point with band energies (64 atoms, 3×3×3 k-mesh, with a search for the band edges over many further k-points): 27 s on 16 vCPUs (AMD EPYC).", "Together these used 37 vCPU-minutes.", "Of these, the runs added for a study of the band edges with spin–orbit coupling (methods run: r²SCAN+SOC) used 7.2 vCPU-minutes.", "A calculation may also rest on runs that weren't added for it."]}}